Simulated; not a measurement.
{"formula": "La2Pd3AuSi4", "space_group": "P-4m2", "property": "plasma frequency and Fermi velocity", "method": {"name": "r²SCAN", "program": "The DFT code and BoltzTraP2 26.3.1", "known_error": "In our tests on 28 metals, its plasma frequencies missed the measured ones by 13% in the median and were mostly too high, most of all in the magnets Fe and FeSn, at 1.7 and 2.6 times the measured."}, "notes": ["BoltzTraP2 interpolated the bands from 276 irreducible k-points. The sums over the Fermi surface are at 300 K, without spin–orbit coupling. The plasma frequency is Drude's, unscreened. All electrons are taken to have one mean free path λ, which isn't calculated. Correlations that make electrons heavier are left out."], "structure": {"cell": {"a": 4.306, "c": 10.043}, "sites": [["La", "2g", 0, 0.5, 0.2554], ["Pd", "1a", 0, 0, 0], ["Pd", "2g", 0, 0.5, 0.6175], ["Au", "1b", 0.5, 0.5, 0], ["Si", "1c", 0.5, 0.5, 0.5], ["Si", "1d", 0, 0, 0.5], ["Si", "2g", 0, 0.5, 0.8642]], "relaxed_in": "r²SCAN", "starting_structure": "a calculated one from the Alexandria database"}, "values": {"plasma_frequency_eV": 4.75, "rms_fermi_velocity_1e5_m_per_s": 6.52, "resistivity_times_mean_free_path_1e-16_ohm_m2": 14.4, "lowest_plasma_frequency_eV": 3.57, "highest_plasma_frequency_eV": 5.24, "resistivity_times_mean_free_path_along_best_axis_1e-16_ohm_m2": 12.0, "resistivity_times_mean_free_path_along_worst_axis_1e-16_ohm_m2": 24.1}, "ground_state": {"method": "r²SCAN", "program": "dft", "energy_above_hull_meV_per_atom": 14, "magnetic_order": "none"}, "notes_on_the_results": {"notes": ["The plasma frequency is 5.24 eV in the ab plane and 3.57 along c, with a root mean square of 4.75. On their own k-mesh, these sums have 0.38 states per eV and atom at the Fermi level.", "The resistivity times λ is 12.0 × 10⁻¹⁶ Ω m² in the ab plane and 24.1 along c, with a harmonic mean of 14.4."]}, "run_times": {"this_property": ["r²SCAN single point with band energies (10 atoms, 256 k-points, bands at 50 k-points): 15 s on 4 vCPUs (AMD EPYC).", "r²SCAN single point with band energies, 4 runs (10 atoms, 256 k-points): from 15 s (bands at 276 k-points) to 21 s (bands at 320 k-points) on 16 vCPUs (AMD EPYC), summing to 68 s.", "BoltzTraP2, band interpolation and Boltzmann transport, 3 runs (10 atoms, 6 bands): from 4 s (126 irreducible k-points) to 5 s (276 irreducible k-points) on 4 vCPUs (AMD EPYC), summing to 14 s.", "Together these used 20 vCPU-minutes."]}}